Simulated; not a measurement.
{"material": "amorphous As₂₈Sb₆Te₅₂Se₁₄", "family": "selector and phase-change alloys", "design": {"base": "Te", "second": "As", "second_percent": 28, "third": "Se", "third_percent": 14, "fourth": "Sb", "fourth_percent": 6}, "nominal_atomic_percent": {"As": 28.0, "Sb": 6.0, "Se": 14.0, "Te": 52.0}, "method": "One cell of this glass, which learned potentials quenched from the melt and DFT then relaxed. One cell's values scatter about the glass's. The melts were cooled under a load, which was chosen to bring six trial glasses near their measured densities. So fast a quench leaves more disorder than a real glass has, and the composition may really crystallise or unmix. VASP then calculated the cells in r²SCAN+rVV10 at one k-point, without spin. A cell counts as relaxed if no force is over 0.15 eV/Å. A learned potential proposes how the ions follow a strain or a field, and directions in which it slides are pinned. That can leave one cell's modulus a fifth too high. The moduli are Voigt's averages, an upper bound. Neighbours are counted within 0.4 Å of the sum of their covalent radii but not across four-membered rings, and their means are over the atoms. The mean bond length averages each kind of bond's median. The formation energy is from the elements' crystals and molecules, whose runs had their own cutoff and k-meshes, with no correction. The electrons' responses are plain r²SCAN's. The spectrum is of independent electrons on a finer mesh, with the empty bands raised by HSE06's shift. Tauc's line is fitted where α is 100,000 to 400,000 per cm. The index is at 1550 nm, from that spectrum alone. The index leaves out the defects' absorption, below the Tauc gap or under 0.25 eV in r²SCAN. A nearly gapless cell's index can be a fifth from the others'.", "check_against_measurements": {"summary": "Against measurements on chalcogenide films and glasses, this method's mean error, and its root-mean-square error in a change, were: density 3% low and 4% (32 cases, and 1 with no value); Young's modulus 14% low and 20% (32 cases); index 7% high and 11% (18 cases); dielectric constant κ 4% high and 24% (8 cases, and 2 with no value); Tauc gap 22% low and 29% (27 cases). Over amorphous materials of all sorts, they were 1% high and 2% for 50 bond lengths, and 1% high and 13% for 53 coordination numbers. Between like materials the Tauc gap did no better than predicting no change. There were too few cases to judge dielectric constant κ. No formation energy or thermal conductivity was compared.", "properties": {"density": {"bar": "met", "least_change_taken_as_resolved": "10%"}, "Young's modulus": {"bar": "missed, with an error in a change of 20%, against a bar of 13% and 44% for predicting no change", "least_change_taken_as_resolved": "22%"}, "refractive index": {"bar": "missed, with an error in a change of 11%, against a bar of 3.5% and 22% for predicting no change", "least_change_taken_as_resolved": "13%"}, "mean bond length": {"bar": "missed, with an error in a change of 2.7% among films, against a bar of 2% and 22% for predicting no change", "least_change_taken_as_resolved": "4%"}, "mean coordination number": {"bar": "missed, with an error in a change of 13% (15% among films), against a bar of 10% and 69% for predicting no change", "least_change_taken_as_resolved": "17%"}}, "failed": {"Tauc gap, between like materials": "an error in a change of 29%, against a bar of 9% and 24% for predicting no change"}}, "atoms_in_the_cell": {"As": 28, "Sb": 6, "Se": 14, "Te": 52}, "density_g_per_cm3": 5.122, "youngs_modulus_gpa": 16.762, "mean_coordination": 2.4, "mean_bond_length_angstrom": 2.65, "formation_energy_ev_per_atom": 0.067, "static_dielectric_constant": 22.177, "refractive_index": 3.766, "tauc_gap_ev": 0.974, "bulk_modulus_gpa": 14.839, "shear_modulus_gpa": 6.389, "electronic_dielectric_constant": 13.04, "hse06_gap_between_levels_at_gamma_ev": 1.102, "failures": [], "structure_from_the_learned_potential": {"cubic_cell_side_angstrom": 14.79, "positions_angstrom": {"As": [[13.053, 2.67, 8.618], [0.994, 10.712, 4.783], [8.994, 4.317, 5.012], [3.507, 6.304, 5.857], [8.655, 13.978, 4.191], [12.068, 14.026, 4.741], [10.63, 1.153, 12.481], [1.129, 3.653, 6.203], [11.545, 5.658, 1.867], [4.557, 3.084, 13.088], [3.571, 14.789, 10.558], [5.707, 1.758, 0.033], [14.389, 12.667, 11.144], [0.422, 10.242, 7.144], [12.624, 10.891, 13.596], [4.61, 2.897, 1.967], [3.638, 9.689, 3.154], [9.657, 8.825, 7.615], [1.604, 3.082, 9.919], [6.692, 11.775, 2.568], [2.484, 9.507, 12.067], [10.505, 14.046, 7.604], [4.546, 7.24, 10.176], [14.124, 13.992, 3.32], [10.503, 5.951, 11.121], [8.591, 3.856, 13.685], [2.002, 1.47, 11.76], [2.116, 5.426, 7.701]], "Sb": [[12.066, 8.297, 5.026], [14.651, 6.342, 10.294], [13.688, 2.948, 13.755], [14.264, 3.421, 2.594], [5.867, 7.776, 0.617], [9.359, 12.352, 13.489]], "Se": [[11.314, 2.227, 14.519], [7.726, 1.124, 5.302], [5.87, 8.724, 3.037], [0.001, 11.91, 13.419], [10.515, 6.799, 6.661], [7.303, 14.087, 2.224], [13.101, 6.471, 3.54], [14.757, 1.508, 0.911], [10.598, 0.117, 3.084], [9.152, 2.874, 11.572], [11.411, 12.225, 11.907], [8.858, 0.099, 13.735], [11.587, 3.429, 2.715], [13.731, 8.169, 11.912]], "Te": [[3.926, 0.045, 7.1], [11.445, 8.378, 10.761], [9.167, 14.618, 9.824], [12.809, 10.912, 8.043], [10.114, 10.819, 2.436], [3.427, 6.172, 2.276], [3.481, 8.874, 6.315], [6.9, 4.558, 6.638], [0.977, 13.303, 5.21], [14.227, 7.816, 6.889], [8.127, 7.652, 9.592], [7.77, 2.774, 3.28], [5.601, 1.679, 11.078], [4.355, 12.152, 3.696], [3.406, 13.034, 12.485], [13.034, 13.673, 8.227], [5.671, 8.156, 7.913], [7.497, 5.618, 1.491], [2.807, 10.312, 0.637], [6.312, 5.047, 12.938], [0.824, 1.547, 7.864], [12.568, 4.378, 11.106], [7.319, 12.136, 6.986], [2.412, 3.998, 0.949], [2.289, 7.465, 13.749], [14.058, 1.454, 4.7], [1.582, 5.227, 12.209], [3.48, 0.855, 3.14], [2.191, 8.354, 9.711], [13.718, 5.512, 0.238], [8.01, 9.363, 14.469], [7.941, 9.53, 5.781], [10.725, 1.869, 7.479], [13.784, 10.464, 3.135], [7.392, 12.907, 11.283], [11.166, 11.493, 4.96], [6.488, 10.904, 9.431], [3.96, 2.283, 5.52], [1.467, 6.553, 4.23], [0.366, 9.002, 1.167], [8.865, 6.615, 3.737], [3.923, 3.893, 8.947], [5.123, 9.236, 11.896], [6.137, 11.497, 14.769], [11.66, 12.483, 0.797], [6.49, 0.072, 8.16], [8.388, 4.942, 8.9], [13.279, 4.422, 6.699], [1.842, 12.244, 9.92], [4.223, 14.374, 0.157], [14.339, 0.531, 11.478], [9.806, 6.211, 13.624]]}}, "structure_relaxed_by_dft": {"cubic_cell_side_angstrom": 15.076, "positions_angstrom": {"As": [[13.358, 2.818, 8.924], [1.123, 11.272, 5.049], [9.162, 4.393, 4.982], [3.666, 5.979, 6.013], [8.684, 14.294, 4.455], [12.288, 14.352, 5.097], [10.758, 1.232, 12.692], [1.244, 3.39, 6.558], [11.963, 5.931, 1.684], [4.753, 2.835, 13.436], [3.447, 0.043, 10.812], [5.834, 1.707, 0.28], [14.484, 12.855, 11.823], [0.387, 10.551, 7.308], [12.687, 11.185, 14.318], [4.656, 3.027, 2.078], [3.644, 9.973, 3.19], [9.999, 9.093, 7.17], [1.698, 3.022, 10.328], [6.693, 12.033, 2.483], [3.648, 9.566, 12.343], [10.69, 14.501, 7.893], [4.792, 7.244, 9.747], [14.228, 14.475, 3.564], [10.725, 6.138, 11.234], [8.676, 3.977, 13.795], [2.032, 1.473, 12.262], [2.401, 5.141, 7.993]], "Sb": [[12.453, 8.683, 4.692], [14.879, 6.771, 10.46], [13.903, 2.939, 14.017], [14.526, 3.485, 2.563], [5.786, 7.847, 0.717], [9.396, 12.711, 13.965]], "Se": [[11.443, 2.425, 14.679], [7.661, 1.189, 5.414], [5.812, 8.828, 3.113], [14.931, 12.113, 14.052], [10.842, 7.054, 6.214], [7.542, 14.282, 2.324], [13.627, 6.872, 3.231], [14.702, 1.461, 0.967], [10.698, 0.183, 3.528], [9.345, 2.965, 11.694], [11.532, 12.382, 12.514], [8.98, 0.215, 13.981], [11.894, 3.764, 2.68], [13.919, 8.496, 12.136]], "Te": [[3.942, 14.754, 7.009], [11.701, 8.556, 10.841], [9.19, 14.983, 10.028], [13.074, 11.288, 8.219], [10.194, 11.139, 2.881], [2.712, 6.322, 2.029], [3.387, 8.545, 6.514], [7.175, 4.656, 6.701], [0.777, 13.852, 5.505], [14.323, 8.262, 6.881], [8.603, 7.89, 9.189], [7.854, 2.807, 3.366], [5.68, 1.245, 11.524], [4.5, 12.337, 3.946], [3.522, 12.868, 12.183], [12.993, 13.936, 9.016], [5.978, 8.405, 7.632], [7.595, 5.751, 1.374], [2.762, 10.697, 0.765], [6.319, 4.888, 12.978], [0.764, 1.441, 8.321], [12.932, 4.73, 11.285], [7.497, 12.449, 7.061], [2.526, 3.929, 0.751], [2.262, 7.851, 13.807], [14.121, 1.722, 4.848], [1.849, 5.693, 12.116], [3.752, 0.829, 3.162], [2.821, 8.994, 9.889], [14.082, 5.553, 0.045], [7.557, 9.766, 14.689], [8.217, 9.861, 5.43], [11.077, 2.023, 7.707], [14.292, 11.026, 3.272], [7.834, 12.902, 11.343], [11.482, 11.769, 5.325], [6.932, 10.893, 9.336], [3.832, 2.126, 5.752], [1.5, 5.984, 4.509], [0.498, 9.246, 1.576], [9.119, 6.65, 3.589], [4.073, 3.493, 9.337], [5.993, 8.48, 11.796], [5.834, 12.18, 15.046], [11.688, 12.808, 1.13], [6.443, 14.955, 8.234], [8.873, 5.124, 8.807], [13.696, 4.613, 7.107], [1.524, 12.029, 10.488], [4.14, 14.794, 0.218], [14.67, 0.429, 11.902], [9.81, 6.365, 13.687]]}}, "run_times": ["melt and quench on a learned NEP in LAMMPS, and an anneal on PET-MAD-S 1.6, 6 runs (100 atoms): 967 to 1,066 s each on 4 vCPUs (AMD EPYC).", "r²SCAN+rVV10 relaxation in VASP, 6 runs (100 atoms): 1,178 to 3,020 s each on 16 vCPUs (AMD EPYC).", "r²SCAN response to a field in VASP, 2 runs (100 atoms): 3,425 to 3,476 s each on 16 vCPUs (AMD EPYC).", "r²SCAN+rVV10 force constants in VASP, 2 runs (100 atoms): 484 to 737 s each on 16 vCPUs (Intel Xeon).", "r²SCAN+rVV10 elastic constants in VASP, 6 runs (100 atoms): 1,196 to 1,470 s each on 16 vCPUs (AMD EPYC, Intel Xeon).", "HSE06 levels in VASP, 4 runs (100 atoms): 169 to 237 s each on 16 vCPUs (AMD EPYC, Intel Xeon).", "r²SCAN optical spectrum in VASP, 4 runs (100 atoms): 438 to 747 s each on 16 vCPUs (AMD EPYC, Intel Xeon).", "r²SCAN response to a field in VASP, with no result, 2 runs: 9,753 to 11,900 s each on 16 vCPUs (AMD EPYC)."]}